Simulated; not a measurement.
{"formula": "Ti5Si3", "space_group": "I4/mcm", "property": "surface energy and work function", "of": {"face": "(1 1 0)", "terminations": ["half a plane of Si, with 2 Ti at 0.35 Å beneath it as cut", "half a plane of Si, with Ti4Si2 at 1.20 Å beneath it as cut"]}, "method": {"name": "r²SCAN on a slab", "program": "dft", "known_error": "In our r²SCAN tests on four faces of Fe and Ni, work functions were 0.25 to 1.0 eV too low, and Fe's mean surface energy matched measurement; other magnets' are untested."}, "notes": ["The slab was started in the crystal's magnetic order, and no other was tried at the face.", "The surface stress is rough: in our test on one face of a metal, it went from 0.8 to 1.9 N/m with the mesh and the thickness.", "The moments are sizes, for each element's outermost atoms, however deep those lie. Each is within a sphere whose radius is about 0.4 of its atom's shortest bond, so a change in that bond at the face changes the value by that alone.", "The cut leaves half of one plane on each side, and a face that ends in a whole plane can have very different values.", "The cut breaks 33.9 Ti–Ti (2.99 to 3.45 Å), 26.3 Ti–Si (2.56 to 2.69 Å) and 0.9 Si–Si (2.40 Å) bonds per nm², for the two new faces together.", "The slab's two sides differ, so its energy and stress are their means, and any pair of numbers is in the order of the terminations.", "The slab is bare and stoichiometric. A learned potential (PET-OMat) chose its cut and starting positions, from which r²SCAN relaxed it, with its middle held. A reconstruction may have been missed, and no other thickness was tried."], "caution": "The crystal's structure or ground state is in some doubt; see the notes after the results.", "values": {"mean_surface_energy_J_per_m2": 2.29, "work_function_eV": [3.71, 4.34], "mean_tensile_surface_stress_averaged_over_directions_N_per_m": 1.3, "outer_atoms_move_out_from_slab_middle_A": [{"Si": -0.02}, {"Si": -0.12}], "moment_within_spheres_of_topmost_atoms_μB": [{"Ti": 0.94}, {"Ti": 0.73}], "their_moment_within_spheres_in_the_crystal_μB": [{"Ti": 0.43}, {"Ti": 0.43}]}, "measured": ["Measured on Ti5Si3 (P63/mcm): work function 3.71 eV."], "structure": {"cell": {"a": 6.545, "c": 11.481}, "sites": [["Ti", "4c", 0, 0, 0], ["Ti", "16l", 0.1666, 0.6666, 0.1505], ["Si", "4a", 0, 0, 0.25], ["Si", "8h", 0.3706, 0.8706, 0]], "relaxed_in": "r²SCAN", "starting_structure": "a calculated one from the Alexandria database", "slab": {"atoms": 96, "thickness_A": 13.9, "surface_cell": {"a": 9.26, "b": 11.48, "gamma": 90.0}}}, "ground_state": {"method": "r²SCAN", "program": "dft", "energy_above_hull_meV_per_atom": 47, "magnetic_order": "antiferromagnetic"}, "notes_on_the_results": {"notes": ["Another cut of this face gives 2.25 J/m², as the mean of its two sides.", "The remaining notes are on the crystal's structure and ground state.", "The crystal lies 47 meV per atom above another structure of this formula, a measured one (COD 1541130) in space group P6_3/mcm.", "DFT often gives a metal weak moments that the real one lacks, so this one's may not be real."]}, "run_times": {"this_property": ["The learned potential PET-OMat, first guess at the structure, which DFT may not use (32 atoms): 10 s on 4 vCPUs (AMD EPYC).", "The learned potential PET-OMat, screening and relaxations of candidate slabs, 5 runs: from 35 s (at most 96 atoms, 1 face) to 2.3 min (at most 96 atoms, 7 faces) on 16 vCPUs, summing to 6.7 min.", "r²SCAN relaxation in a fixed cell, 6 runs (spin-polarised, cell with vacuum): from 2.0 min (32 atoms, 36 k-points, 4 steps) to 12 min (96 atoms, 16 k-points, 7 steps) on 16 vCPUs (AMD EPYC), summing to 38 min.", "r²SCAN single point, 9 runs (spin-polarised): from 51 s (32 atoms, 486 k-points) to 11 min (64 atoms, 45 k-points, cell with vacuum) on 16 vCPUs (AMD EPYC), summing to 42 min.", "r²SCAN relaxation in a fixed cell, with its SCF unconverged (64 atoms, 18 k-points, spin-polarised, cell with vacuum, 2 steps): 61 min on 16 vCPUs (AMD EPYC).", "r²SCAN relaxation in a fixed cell, unfinished (64 atoms, 18 k-points, spin-polarised, cell with vacuum): 6.3 h on 32 vCPUs (AMD EPYC).", "Together these used 240 vCPU-hours.", "These runs were for 7 cuts of its faces together."]}}